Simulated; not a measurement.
{"formula": "La2CuScSe5", "space_group": "Cmc2_1", "property": "relaxed structure and formation energy", "method": {"name": "r²SCAN", "program": "dft", "known_error": "On compounds other than oxides and halides in our tests, it missed measured formation enthalpies by 0.06 eV per atom and volumes by 1.6% on average. Its competing phases and elements may have used one too. Put on one zero, their energies agreed within 0.13 meV per atom in nine of ten, but about one magnetic run in fifty ended in another state."}, "notes": ["A learned potential took the relaxation's first steps, and DFT finished it. No distortion of lower symmetry was looked for, except any that an order of spins or orbitals brings, so the crystal may be unstable against one.", "The hull is built from a list of measured and predicted phases of these elements, in the same method. Most of those were relaxed by a learned potential and then loosely by DFT, which in a few left the potential's cell as it was.", "In our tests the cohesive energies of 22 transition metals missed by 0.4 eV per atom on average, and a compound carries its elements' errors in proportion.", "A label such as La1 counts that element's sites, in the structure's order.", "Our list of phases has no other structure of this formula, so none was compared.", "r²SCAN puts Cu's and Ag's filled d levels too high, so such a compound's gap is typically 0.6 to 1.1 eV too narrow, and can close."], "caution": "Some of these results are doubtful; see the notes after them.", "structure": {"cell": {"a": 4.074, "b": 17.507, "c": 12.113}, "sites": [["La", "4a", 0, 0.1115, 0], ["La", "4a", 0, 0.1253, 0.3783], ["Cu", "4a", 0, 0.4332, 0.238], ["Sc", "4a", 0, 0.1923, 0.6769], ["Se", "4a", 0, 0.0471, 0.6348], ["Se", "4a", 0, 0.2891, 0.0253], ["Se", "4a", 0, 0.3072, 0.3315], ["Se", "4a", 0, 0.3511, 0.6856], ["Se", "4a", 0, 0.499, 0.9101]], "relaxed_in": "r²SCAN", "before_relaxation": {"source": "a calculated one from the Alexandria database", "space_group": "Cmc2_1", "cell": {"a": 4.082, "b": 17.574, "c": 12.105}, "sites": [["La", "4a", 0, 0.112, 0], ["La", "4a", 0, 0.1249, 0.3782], ["Cu", "4a", 0, 0.4318, 0.2384], ["Sc", "4a", 0, 0.1919, 0.677], ["Se", "4a", 0, 0.0467, 0.6332], ["Se", "4a", 0, 0.2893, 0.0247], ["Se", "4a", 0, 0.3064, 0.3335], ["Se", "4a", 0, 0.3511, 0.6859], ["Se", "4a", 0, 0.4992, 0.9115]]}}, "values": {"formation_energy_eV_per_atom": -1.896, "energy_above_hull_meV_per_atom": 0, "cohesive_energy_eV_per_atom": 5.05, "band_gap_eV": 0.47, "gap_is_direct": true, "least_direct_gap_eV": 0.47, "density_g_per_cm3": 6.01, "volume_Å3_per_atom": 24.0, "magnetic_order": "none", "dimensions_of_bonding": 3, "is_polar": true, "nearest_neighbours_Å": {"Cu–Se": 2.4, "Sc–Se": 2.59, "La–Se": 3.01}, "neighbours": {"La1 and La2": "8 Se at 3.01 to 3.40 Å", "Cu": "4 Se (1 at 2.40, 2 at 2.42 and 1 at 2.48 Å) and 2 Sc at 3.09 Å [CuSe₄ tetrahedron, angles 93 to 115°]", "Sc": "6 Se at 2.59 to 2.78 Å and 2 Cu at 3.09 Å [ScSe₆ octahedron, angles 85 to 98°]", "Se1": "2 Cu at 2.42 Å, 1 Sc at 2.59 Å and 2 La at 3.22 and 3.40 Å", "Se2": "2 Sc at 2.76 Å (95° apart) and 3 La (2 at 3.09 and 1 at 3.12 Å)", "Se3": "1 Cu at 2.48 Å, 2 Sc at 2.77 Å and 3 La (2 at 3.22 and 1 at 3.23 Å)", "Se4": "1 Sc at 2.78 Å and 4 La (2 at 3.10 and 2 at 3.13 Å)", "Se5": "1 Cu at 2.40 Å and 4 La (2 at 3.01 and 2 at 3.04 Å)"}, "shortest_distances_of_other_pairs_Å": {"La–Sc": 3.8, "La–Cu": 3.85}, "lowest_mixture_of_other_formulas": [{"formula": "LaScSe3", "space_group": "Pnma", "share_of_atoms": 0.556, "formation_energy_eV_per_atom": -2.178, "structure_is_from": "our own calculations"}, {"formula": "LaCuSe2", "space_group": "P2_1/c", "share_of_atoms": 0.444, "formation_energy_eV_per_atom": -1.544, "structure_is_from": "the Materials Project"}], "energy_above_that_mixture_meV_per_atom": 0}, "notes_on_the_results": {"notes": ["With a gap as narrow as this crystal's, r²SCAN can put the wrong valley lowest, as it does in Ge.", "Through its 8 Se, La1 shares faces with 3 La, edges with 3 La, 2 Cu and 3 Sc, and corners with 4 La, 2 Cu and 3 Sc. Through its 8 Se, La2 shares faces with 3 La and 1 Sc, edges with 3 La and 2 Sc, and corners with 4 La, 5 Cu and 2 Sc. Through its 4 Se, Cu shares edges with 2 La and 2 Sc, and corners with 7 La and 2 Cu (Cu–Se–Cu 115°). Through its 6 Se, Sc shares a face with 1 La, edges with 5 La, 2 Cu and 2 Sc, and corners with 5 La.", "The formation energy is relative to double hcp La, fcc Cu, hcp Sc (ferromagnetic in r²SCAN, unlike the real metal; the moments lower that metal by about 40 meV per Sc atom) and trigonal Se.", "No moments survive from a start with parallel spins.", "The band gap is direct, at Γ."]}, "run_times": {"relaxation_and_ground_state": ["The learned potential PET-MAD, first guess at the structure, which DFT may not use (18 atoms): 12 s on 4 vCPUs (Intel Xeon).", "r²SCAN single point, 2 runs (18 atoms): 51 s (24 k-points, spin-polarised) and 66 s (120 k-points) on 4 vCPUs (AMD EPYC).", "r²SCAN single point (18 atoms, 160 k-points): 30 s on 16 vCPUs (AMD EPYC).", "r²SCAN relaxation (18 atoms, 81 k-points, 6 steps): 45 s on 16 vCPUs (AMD EPYC).", "r²SCAN single point with band energies, 2 runs (18 atoms, 81 k-points): 21 s (bands at 17 k-points) and 47 s (bands at 86 k-points) on 16 vCPUs (AMD EPYC).", "Together these used 47 vCPU-minutes."]}}